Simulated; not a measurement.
{"material": "amorphous Al₀.₇Ga₀.₃O₁.₅ on 4H-SiC", "family": "amorphous insulators on GaN and silicon carbide", "design": {"channel": "4H-SiC", "host": "Al", "guest": "Ga", "share": 0.3, "nitrogen": 0}, "what": "one periodic stack of amorphous Al₀.₇Ga₀.₃O₁.₅ and 4H-SiC(0001), with two interfaces", "formula": "Al32Ga14C120H24O81Si120", "method": "Quenched from the melt with the learned potential PET-MAD, and partly relaxed in r²SCAN with the channel's inner planes held. The barriers use this stack's line-up, HSE06 edges for the channel, and dielectric-dependent PBE0 edges for the vibrating glass. The channel is two mirrored halves, whose backs are capped with hydrogen and face each other across a gap.", "check_against_measurements": {"summary": "Barriers for holes were compared with 18 photoemission values from three groups, mostly of simple oxides on GaN. A change of insulator within one group's values was 0.63 eV off, against 1.03 eV for predicting no change, but among the metal oxides alone it was hardly better than predicting no change. Barriers for electrons failed the same check (1.6 eV off, no better than no change), and oxynitrides, the interface's own dipole and the other properties are unchecked.", "properties": {"barrier for holes": {"bar": "missed, with an error in a change of 0.63 eV, where 0.5 was allowed and predicting no change gives 1.03", "least_change_taken_as_resolved": "0.65 eV"}}, "failed": {"barrier for electrons": "an error in a change of 1.63 eV, against a bar of 0.50 and 1.60 for predicting no change"}}, "known_limit": "Against 12 measured cases on GaN and SiC, ten of this method's conduction edges were within about 0.8 eV, as often high as low. MgO's was about 3 eV too low, and that of an oxide of Al and Ti 1.5 eV too high. So a change in the barrier for electrons between insulators was no better than predicting none.", "caveats": ["By our own rule, a cell is partly crystallised if its cations' strongest Bragg peak is over half a perfect crystal's. Glassy ones have 0.15 to 0.4 of it, and some lie between.", "The hybrid's gaps of these glasses can miss those of real films by about 2 eV either way. Silica's is 9.9 eV against a measured 8.9 (Afanas'ev and Stesmans, 2000), and MgO's barriers on GaN are 2.3 eV for holes and 0.1 for electrons, against a measured 1.2 and 2.8 (Supardan and colleagues, 2019)."], "against_photoemission": "This very pair wasn't compared. In the check's Al₂O₃ on 4H-SiC, the insulator's conduction edge over the channel's valence edge is 0.82 eV below one group's measured value, and the barrier for holes is 0.71 eV above one group's measured value. This design may miss by another amount.", "quench_ps": 13.8, "partly_crystallised": false, "strongest_bragg_peak_of_the_cations": 0.253, "barriers_ev": {"electrons": 0.421, "holes": 2.651}, "r2scan_gap_at_one_k_point_ev": 3.039, "largest_force_left_ev_angstrom": 0.057, "structure_from_learned_potential": {"lattice_angstrom": [[9.228, 5.328, 0.0], [-9.228, 5.328, 0.0], [0.0, 0.0, 44.921]], "sites_fractional": [["Si", 0.0008, 0.5026, 0.6092], ["Si", 0.165, 0.8312, 0.6098], ["Si", 0.0012, 0.0074, 0.61], ["Si", 0.1704, 0.3362, 0.6095], ["Si", 0.334, 0.6672, 0.6097], ["Si", 0.3301, 0.164, 0.6104], ["Si", 0.5004, 0.4988, 0.6101], ["Si", 0.6715, 0.838, 0.611], ["Si", 0.5032, 0.0029, 0.6106], ["Si", 0.6696, 0.334, 0.6109], ["Si", 0.8349, 0.6678, 0.6098], ["Si", 0.84, 0.1715, 0.6109], ["C", 0.1674, 0.6683, 0.5955], ["C", 0.3322, 0.9992, 0.5968], ["C", 0.1682, 0.1685, 0.5955], ["C", 0.3363, 0.5011, 0.5958], ["C", 0.5028, 0.8351, 0.5968], ["C", 0.4998, 0.3305, 0.597], ["C", 0.6674, 0.667, 0.597], ["C", 0.8355, 0.0043, 0.5959], ["C", 0.6717, 0.1696, 0.5967], ["C", 0.8329, 0.5015, 0.5957], ["C", 0.0, 0.8368, 0.5967], ["C", 0.004, 0.337, 0.596], ["Si", 0.1668, 0.6671, 0.5538], ["Si", 0.3329, 0.9998, 0.5543], ["Si", 0.1668, 0.1668, 0.5538], ["Si", 0.3339, 0.5001, 0.554], ["Si", 0.5008, 0.8339, 0.5545], ["Si", 0.4998, 0.3324, 0.5544], ["Si", 0.6665, 0.6665, 0.5544], ["Si", 0.8335, 0.0009, 0.5541], ["Si", 0.668, 0.1673, 0.5545], ["Si", 0.8328, 0.5001, 0.5539], ["Si", 0.9998, 0.8339, 0.5542], ["Si", 0.0005, 0.3338, 0.554], ["C", 0.1667, 0.5, 0.5401], ["C", 0.3333, 0.8333, 0.5401], ["C", 0.1667, 1.0, 0.5401], ["C", 0.3333, 0.3333, 0.5401], ["C", 0.5, 0.6667, 0.5401], ["C", 0.5, 0.1667, 0.5401], ["C", 0.6667, 0.5, 0.5401], ["C", 0.8333, 0.8333, 0.5401], ["C", 0.6667, 1.0, 0.5401], ["C", 0.8333, 0.3333, 0.5401], ["C", 0.0, 0.6667, 0.5401], ["C", 0.0, 0.1667, 0.5401], ["Si", 0.1667, 0.5, 0.498], ["Si", 0.3333, 0.8333, 0.498], ["Si", 0.1667, 1.0, 0.498], ["Si", 0.3333, 0.3333, 0.498], ["Si", 0.5, 0.6667, 0.498], ["Si", 0.5, 0.1667, 0.498], ["Si", 0.6667, 0.5, 0.498], ["Si", 0.8333, 0.8333, 0.498], ["Si", 0.6667, 1.0, 0.498], ["Si", 0.8333, 0.3333, 0.498], ["Si", 0.0, 0.6667, 0.498], ["Si", 0.0, 0.1667, 0.498], ["C", 0.1667, 0.6667, 0.4839], ["C", 0.3333, 0.0, 0.4839], ["C", 0.1667, 0.1667, 0.4839], ["C", 0.3333, 0.5, 0.4839], ["C", 0.5, 0.8333, 0.4839], ["C", 0.5, 0.3333, 0.4839], ["C", 0.6667, 0.6667, 0.4839], ["C", 0.8333, 0.0, 0.4839], ["C", 0.6667, 0.1667, 0.4839], ["C", 0.8333, 0.5, 0.4839], ["C", 0.0, 0.8333, 0.4839], ["C", 0.0, 0.3333, 0.4839], ["Si", 0.1667, 0.6667, 0.4419], ["Si", 0.3333, 0.0, 0.4419], ["Si", 0.1667, 0.1667, 0.4419], ["Si", 0.3333, 0.5, 0.4419], ["Si", 0.5, 0.8333, 0.4419], ["Si", 0.5, 0.3333, 0.4419], ["Si", 0.6667, 0.6667, 0.4419], ["Si", 0.8333, 0.0, 0.4419], ["Si", 0.6667, 0.1667, 0.4419], ["Si", 0.8333, 0.5, 0.4419], ["Si", 0.0, 0.8333, 0.4419], ["Si", 0.0, 0.3333, 0.4419], ["C", 1.0, 0.5, 0.428], ["C", 0.1667, 0.8333, 0.428], ["C", 0.0, 0.0, 0.428], ["C", 0.1667, 0.3333, 0.428], ["C", 0.3333, 0.6667, 0.428], ["C", 0.3333, 0.1667, 0.428], ["C", 0.5, 0.5, 0.428], ["C", 0.6667, 0.8333, 0.428], ["C", 0.5, 1.0, 0.428], ["C", 0.6667, 0.3333, 0.428], ["C", 0.8333, 0.6667, 0.428], ["C", 0.8333, 0.1667, 0.428], ["Si", 1.0, 0.5, 0.3859], ["Si", 0.1667, 0.8333, 0.3859], ["Si", 0.0, 0.0, 0.3859], ["Si", 0.1667, 0.3333, 0.3859], ["Si", 0.3333, 0.6667, 0.3859], ["Si", 0.3333, 0.1667, 0.3859], ["Si", 0.5, 0.5, 0.3859], ["Si", 0.6667, 0.8333, 0.3859], ["Si", 0.5, 1.0, 0.3859], ["Si", 0.6667, 0.3333, 0.3859], ["Si", 0.8333, 0.6667, 0.3859], ["Si", 0.8333, 0.1667, 0.3859], ["C", 0.1667, 0.6667, 0.3718], ["C", 0.3333, 0.0, 0.3718], ["C", 0.1667, 0.1667, 0.3718], ["C", 0.3333, 0.5, 0.3718], ["C", 0.5, 0.8333, 0.3718], ["C", 0.5, 0.3333, 0.3718], ["C", 0.6667, 0.6667, 0.3718], ["C", 0.8333, 0.0, 0.3718], ["C", 0.6667, 0.1667, 0.3718], ["C", 0.8333, 0.5, 0.3718], ["C", 0.0, 0.8333, 0.3718], ["C", 0.0, 0.3333, 0.3718], ["H", 0.1667, 0.6667, 0.348], ["H", 0.3333, 0.0, 0.348], ["H", 0.1667, 0.1667, 0.348], ["H", 0.3333, 0.5, 0.348], ["H", 0.5, 0.8333, 0.348], ["H", 0.5, 0.3333, 0.348], ["H", 0.6667, 0.6667, 0.348], ["H", 0.8333, 0.0, 0.348], ["H", 0.6667, 0.1667, 0.348], ["H", 0.8333, 0.5, 0.348], ["H", 0.0, 0.8333, 0.348], ["H", 0.0, 0.3333, 0.348], ["Si", 0.9937, 0.4966, 0.998], ["Si", 0.168, 0.8403, 0.0006], ["Si", 0.004, 0.0081, 0.001], ["Si", 0.1663, 0.3387, 0.0004], ["Si", 0.3338, 0.6727, 0.9999], ["Si", 0.3343, 0.1734, 0.9992], ["Si", 0.4986, 0.5029, 0.0008], ["Si", 0.6673, 0.8384, 0.9992], ["Si", 0.4985, 0.0069, 0.0005], ["Si", 0.6661, 0.3475, 0.9985], ["Si", 0.8336, 0.6719, 0.9994], ["Si", 0.8297, 0.1704, 0.9992], ["C", 0.1636, 0.6687, 0.0124], ["C", 0.3324, 0.0052, 0.0142], ["C", 0.1684, 0.1728, 0.0142], ["C", 0.3335, 0.5051, 0.0144], ["C", 0.5012, 0.8394, 0.0136], ["C", 0.4985, 0.3377, 0.0143], ["C", 0.6669, 0.6705, 0.0132], ["C", 0.8337, 0.0047, 0.0133], ["C", 0.6659, 0.1754, 0.0128], ["C", 0.8347, 0.5071, 0.0137], ["C", 0.9997, 0.8378, 0.0136], ["C", 0.9976, 0.3341, 0.0137], ["Si", 0.1657, 0.6665, 0.0554], ["Si", 0.3332, 0.001, 0.0561], ["Si", 0.1672, 0.168, 0.0561], ["Si", 0.3334, 0.5006, 0.0562], ["Si", 0.5003, 0.8343, 0.0558], ["Si", 0.4997, 0.3337, 0.056], ["Si", 0.6667, 0.6671, 0.0558], ["Si", 0.8333, 0.001, 0.0558], ["Si", 0.6668, 0.1688, 0.0554], ["Si", 0.8336, 0.5012, 0.0557], ["Si", 0.9997, 0.8335, 0.0561], ["Si", 0.9993, 0.3332, 0.0558], ["C", 0.1667, 0.5, 0.0699], ["C", 0.3333, 0.8333, 0.0699], ["C", 0.1667, 1.0, 0.0699], ["C", 0.3333, 0.3333, 0.0699], ["C", 0.5, 0.6667, 0.0699], ["C", 0.5, 0.1667, 0.0699], ["C", 0.6667, 0.5, 0.0699], ["C", 0.8333, 0.8333, 0.0699], ["C", 0.6667, 1.0, 0.0699], ["C", 0.8333, 0.3333, 0.0699], ["C", 0.0, 0.6667, 0.0699], ["C", 0.0, 0.1667, 0.0699], ["Si", 0.1667, 0.5, 0.1121], ["Si", 0.3333, 0.8333, 0.1121], ["Si", 0.1667, 1.0, 0.1121], ["Si", 0.3333, 0.3333, 0.1121], ["Si", 0.5, 0.6667, 0.1121], ["Si", 0.5, 0.1667, 0.1121], ["Si", 0.6667, 0.5, 0.1121], ["Si", 0.8333, 0.8333, 0.1121], ["Si", 0.6667, 1.0, 0.1121], ["Si", 0.8333, 0.3333, 0.1121], ["Si", 0.0, 0.6667, 0.1121], ["Si", 0.0, 0.1667, 0.1121], ["C", 0.1667, 0.6667, 0.1261], ["C", 0.3333, 0.0, 0.1261], ["C", 0.1667, 0.1667, 0.1261], ["C", 0.3333, 0.5, 0.1261], ["C", 0.5, 0.8333, 0.1261], ["C", 0.5, 0.3333, 0.1261], ["C", 0.6667, 0.6667, 0.1261], ["C", 0.8333, 0.0, 0.1261], ["C", 0.6667, 0.1667, 0.1261], ["C", 0.8333, 0.5, 0.1261], ["C", 0.0, 0.8333, 0.1261], ["C", 0.0, 0.3333, 0.1261], ["Si", 0.1667, 0.6667, 0.1682], ["Si", 0.3333, 0.0, 0.1682], ["Si", 0.1667, 0.1667, 0.1682], ["Si", 0.3333, 0.5, 0.1682], ["Si", 0.5, 0.8333, 0.1682], ["Si", 0.5, 0.3333, 0.1682], ["Si", 0.6667, 0.6667, 0.1682], ["Si", 0.8333, 0.0, 0.1682], ["Si", 0.6667, 0.1667, 0.1682], ["Si", 0.8333, 0.5, 0.1682], ["Si", 0.0, 0.8333, 0.1682], ["Si", 0.0, 0.3333, 0.1682], ["C", 1.0, 0.5, 0.182], ["C", 0.1667, 0.8333, 0.182], ["C", 0.0, 0.0, 0.182], ["C", 0.1667, 0.3333, 0.182], ["C", 0.3333, 0.6667, 0.182], ["C", 0.3333, 0.1667, 0.182], ["C", 0.5, 0.5, 0.182], ["C", 0.6667, 0.8333, 0.182], ["C", 0.5, 1.0, 0.182], ["C", 0.6667, 0.3333, 0.182], ["C", 0.8333, 0.6667, 0.182], ["C", 0.8333, 0.1667, 0.182], ["Si", 1.0, 0.5, 0.2242], ["Si", 0.1667, 0.8333, 0.2242], ["Si", 0.0, 0.0, 0.2242], ["Si", 0.1667, 0.3333, 0.2242], ["Si", 0.3333, 0.6667, 0.2242], ["Si", 0.3333, 0.1667, 0.2242], ["Si", 0.5, 0.5, 0.2242], ["Si", 0.6667, 0.8333, 0.2242], ["Si", 0.5, 1.0, 0.2242], ["Si", 0.6667, 0.3333, 0.2242], ["Si", 0.8333, 0.6667, 0.2242], ["Si", 0.8333, 0.1667, 0.2242], ["C", 0.1667, 0.6667, 0.2382], ["C", 0.3333, 0.0, 0.2382], ["C", 0.1667, 0.1667, 0.2382], ["C", 0.3333, 0.5, 0.2382], ["C", 0.5, 0.8333, 0.2382], ["C", 0.5, 0.3333, 0.2382], ["C", 0.6667, 0.6667, 0.2382], ["C", 0.8333, 0.0, 0.2382], ["C", 0.6667, 0.1667, 0.2382], ["C", 0.8333, 0.5, 0.2382], ["C", 0.0, 0.8333, 0.2382], ["C", 0.0, 0.3333, 0.2382], ["H", 0.1667, 0.6667, 0.2621], ["H", 0.3333, 0.0, 0.2621], ["H", 0.1667, 0.1667, 0.2621], ["H", 0.3333, 0.5, 0.2621], ["H", 0.5, 0.8333, 0.2621], ["H", 0.5, 0.3333, 0.2621], ["H", 0.6667, 0.6667, 0.2621], ["H", 0.8333, 0.0, 0.2621], ["H", 0.6667, 0.1667, 0.2621], ["H", 0.8333, 0.5, 0.2621], ["H", 0.0, 0.8333, 0.2621], ["H", 0.0, 0.3333, 0.2621], ["O", 0.1481, 0.8222, 0.6471], ["O", 0.8847, 0.0259, 0.701], ["O", 0.7945, 0.518, 0.9088], ["O", 0.3529, 0.9355, 0.8562], ["O", 0.425, 0.4181, 0.7509], ["Ga", 0.1387, 0.3667, 0.8955], ["Ga", 0.4759, 0.3551, 0.8457], ["Al", 0.4796, 0.9029, 0.8768], ["O", 0.6995, 0.7046, 0.6937], ["O", 0.9457, 0.1124, 0.8518], ["O", 0.0775, 0.472, 0.8066], ["O", 0.1593, 0.3927, 0.8568], ["Al", 0.3422, 0.2105, 0.9256], ["Al", 0.0224, 0.0976, 0.9305], ["O", 0.6939, 0.9516, 0.9099], ["Ga", 0.0178, 0.2283, 0.7622], ["O", 0.5324, 0.1091, 0.8106], ["Al", 0.0354, 0.2944, 0.8298], ["O", 0.8339, 0.1627, 0.7539], ["O", 0.2829, 0.0707, 0.7936], ["O", 0.9473, 0.1964, 0.9123], ["O", 0.3332, 0.697, 0.7595], ["O", 0.389, 0.582, 0.704], ["Ga", 0.1691, 0.6276, 0.7809], ["O", 0.7493, 0.8304, 0.8473], ["O", 0.496, 0.8419, 0.8123], ["O", 0.3349, 0.6639, 0.9637], ["O", 0.3361, 0.1785, 0.9634], ["O", 0.6738, 0.8472, 0.963], ["O", 0.9938, 0.6183, 0.8554], ["Al", 0.652, 0.5116, 0.9384], ["Al", 0.4822, 0.6009, 0.8882], ["Al", 0.4622, 0.192, 0.7863], ["Al", 0.5647, 0.7435, 0.707], ["O", 0.6776, 0.1361, 0.698], ["Al", 0.5003, 0.0142, 0.6841], ["O", 0.2091, 0.2678, 0.6959], ["O", 0.835, 0.6855, 0.9613], ["Al", 0.5544, 0.5073, 0.7802], ["O", 0.5252, 0.2159, 0.7507], ["O", 0.1887, 0.2196, 0.9142], ["Ga", 0.6786, 0.5266, 0.675], ["O", 0.8169, 0.1664, 0.9621], ["Al", 0.9973, 0.8211, 0.9419], ["Ga", 0.8122, 0.081, 0.8809], ["O", 0.8384, 0.5055, 0.6915], ["Al", 0.0274, 0.2163, 0.6729], ["O", 0.3256, 0.5085, 0.9107], ["Al", 0.2518, 0.0217, 0.8699], ["O", 0.9924, 0.9086, 0.8083], ["O", 0.0878, 0.1001, 0.7511], ["Ga", 0.0333, 0.4835, 0.7209], ["Al", 0.5498, 0.3665, 0.7331], ["O", 0.178, 0.3268, 0.6461], ["Al", 0.3807, 0.9226, 0.817], ["O", 0.198, 0.786, 0.8071], ["Al", 0.04, 0.7756, 0.8264], ["Ga", 0.988, 0.9431, 0.7262], ["O", 0.4315, 0.8986, 0.9139], ["Al", 0.6642, 0.1961, 0.8385], ["O", 0.3429, 0.0094, 0.6946], ["O", 0.6922, 0.5161, 0.7556], ["O", 0.4963, 0.4797, 0.647], ["O", 0.4854, 0.0079, 0.9641], ["Al", 0.3329, 0.5108, 0.9496], ["O", 0.3191, 0.1952, 0.8573], ["O", 0.322, 0.6517, 0.6448], ["Al", 0.3532, 0.327, 0.6684], ["Al", 0.5723, 0.7301, 0.8341], ["O", 0.0027, 0.0247, 0.6469], ["Al", 0.1199, 0.0639, 0.7888], ["O", 0.9056, 0.6144, 0.8038], ["O", 0.5152, 0.352, 0.9142], ["O", 0.0695, 0.9038, 0.8583], ["O", 0.6782, 0.3419, 0.6477], ["O", 0.8656, 0.1916, 0.6476], ["Al", 0.7297, 0.8261, 0.9279], ["O", 0.514, 0.3638, 0.8048], ["O", 0.0197, 0.0078, 0.9643], ["Ga", 0.3096, 0.6837, 0.683], ["O", 0.5133, 0.539, 0.8538], ["Al", 0.8811, 0.6301, 0.7639], ["O", 0.9261, 0.7968, 0.7511], ["O", 0.4929, 0.5063, 0.9634], ["O", 0.4797, 0.7437, 0.868], ["O", 0.9704, 0.33, 0.6944], ["O", 0.9914, 0.5096, 0.6451], ["Ga", 0.8058, 0.3114, 0.6732], ["Al", 0.6613, 0.3411, 0.8979], ["Ga", 0.8466, 0.8679, 0.6704], ["O", 0.6289, 0.3181, 0.8592], ["O", 0.6353, 0.8661, 0.7391], ["O", 0.9182, 0.9052, 0.9179], ["O", 0.9695, 0.4659, 0.9628], ["Al", 0.9796, 0.5925, 0.8953], ["O", 0.5131, 0.3799, 0.6954], ["Al", 0.274, 0.8841, 0.9297], ["O", 0.1777, 0.3535, 0.9639], ["Ga", 0.6213, 0.041, 0.9361], ["O", 0.0071, 0.5719, 0.7535], ["O", 0.6442, 0.0601, 0.8634], ["Ga", 0.2884, 0.4122, 0.7255], ["Al", 0.2053, 0.9801, 0.6714], ["O", 0.6936, 0.8474, 0.6466], ["O", 0.6668, 0.3853, 0.9636], ["O", 0.57, 0.6643, 0.7951], ["Al", 0.997, 0.6465, 0.6692], ["O", 0.1648, 0.856, 0.9634], ["O", 0.5046, 0.0175, 0.6456], ["Al", 0.9431, 0.4932, 0.8255], ["O", 0.3093, 0.157, 0.6482], ["O", 0.4868, 0.8442, 0.6919], ["Al", 0.897, 0.3257, 0.935], ["O", 0.1343, 0.4082, 0.7444], ["Ga", 0.5152, 0.7858, 0.7737], ["Al", 0.9316, 0.9429, 0.8426], ["O", 0.286, 0.0363, 0.9096], ["O", 0.1315, 0.646, 0.6954], ["O", 0.8444, 0.6721, 0.6477], ["O", 0.015, 0.4518, 0.9058], ["O", 0.0785, 0.2084, 0.8], ["O", 0.6248, 0.6483, 0.9151], ["O", 0.0296, 0.8838, 0.6901], ["Al", 0.7531, 0.0578, 0.7232], ["O", 0.8528, 0.3026, 0.8326], ["O", 0.7134, 0.2274, 0.9163], ["O", 0.0857, 0.7577, 0.9151]]}, "structure_after_r2scan": {"lattice_angstrom": [[9.228, 5.328, 0.0], [-9.228, 5.328, 0.0], [0.0, 0.0, 44.921]], "sites_fractional": [["Si", 0.0008, 0.4995, 0.6093], ["Si", 0.1652, 0.8276, 0.6098], ["Si", 0.0008, 0.0056, 0.6105], ["Si", 0.1714, 0.3347, 0.6091], ["Si", 0.3341, 0.6647, 0.6098], ["Si", 0.3296, 0.1596, 0.6102], ["Si", 0.5001, 0.4953, 0.6103], ["Si", 0.6708, 0.8339, 0.6112], ["Si", 0.5034, 0.9994, 0.6108], ["Si", 0.6692, 0.331, 0.6108], ["Si", 0.8348, 0.6645, 0.61], ["Si", 0.8389, 0.1683, 0.6103], ["C", 0.1674, 0.6653, 0.5955], ["C", 0.3326, 0.996, 0.5969], ["C", 0.168, 0.1659, 0.5957], ["C", 0.3371, 0.4995, 0.5958], ["C", 0.5027, 0.8324, 0.5969], ["C", 0.4993, 0.3276, 0.5971], ["C", 0.6672, 0.6637, 0.5972], ["C", 0.8349, 0.001, 0.596], ["C", 0.6706, 0.1666, 0.5967], ["C", 0.833, 0.4988, 0.5957], ["C", 0.0002, 0.8349, 0.5973], ["C", 0.0039, 0.3344, 0.5959], ["Si", 0.1668, 0.6666, 0.5539], ["Si", 0.333, 0.9991, 0.5543], ["Si", 0.1666, 0.1662, 0.5539], ["Si", 0.3341, 0.4999, 0.554], ["Si", 0.5008, 0.8333, 0.5546], ["Si", 0.4997, 0.3319, 0.5544], ["Si", 0.6664, 0.6658, 0.5545], ["Si", 0.8335, 0.0004, 0.5541], ["Si", 0.6677, 0.1668, 0.5544], ["Si", 0.8328, 0.4996, 0.554], ["Si", 0.9997, 0.8338, 0.5544], ["Si", 0.0007, 0.3336, 0.554], ["C", 0.1667, 0.5, 0.5401], ["C", 0.3333, 0.8333, 0.5401], ["C", 0.1667, 1.0, 0.5401], ["C", 0.3333, 0.3333, 0.5401], ["C", 0.5, 0.6667, 0.5401], ["C", 0.5, 0.1667, 0.5401], ["C", 0.6667, 0.5, 0.5401], ["C", 0.8333, 0.8333, 0.5401], ["C", 0.6667, 1.0, 0.5401], ["C", 0.8333, 0.3333, 0.5401], ["C", 0.0, 0.6667, 0.5401], ["C", 0.0, 0.1667, 0.5401], ["Si", 0.1667, 0.5, 0.498], ["Si", 0.3333, 0.8333, 0.498], ["Si", 0.1667, 1.0, 0.498], ["Si", 0.3333, 0.3333, 0.498], ["Si", 0.5, 0.6667, 0.498], ["Si", 0.5, 0.1667, 0.498], ["Si", 0.6667, 0.5, 0.498], ["Si", 0.8333, 0.8333, 0.498], ["Si", 0.6667, 1.0, 0.498], ["Si", 0.8333, 0.3333, 0.498], ["Si", 0.0, 0.6667, 0.498], ["Si", 0.0, 0.1667, 0.498], ["C", 0.1667, 0.6667, 0.4839], ["C", 0.3333, 0.0, 0.4839], ["C", 0.1667, 0.1667, 0.4839], ["C", 0.3333, 0.5, 0.4839], ["C", 0.5, 0.8333, 0.4839], ["C", 0.5, 0.3333, 0.4839], ["C", 0.6667, 0.6667, 0.4839], ["C", 0.8333, 0.0, 0.4839], ["C", 0.6667, 0.1667, 0.4839], ["C", 0.8333, 0.5, 0.4839], ["C", 0.0, 0.8333, 0.4839], ["C", 0.0, 0.3333, 0.4839], ["Si", 0.1667, 0.6667, 0.4419], ["Si", 0.3333, 0.0, 0.4419], ["Si", 0.1667, 0.1667, 0.4419], ["Si", 0.3333, 0.5, 0.4419], ["Si", 0.5, 0.8333, 0.4419], ["Si", 0.5, 0.3333, 0.4419], ["Si", 0.6667, 0.6667, 0.4419], ["Si", 0.8333, 0.0, 0.4419], ["Si", 0.6667, 0.1667, 0.4419], ["Si", 0.8333, 0.5, 0.4419], ["Si", 0.0, 0.8333, 0.4419], ["Si", 0.0, 0.3333, 0.4419], ["C", 1.0, 0.5, 0.428], ["C", 0.1667, 0.8333, 0.428], ["C", 0.0, 0.0, 0.428], ["C", 0.1667, 0.3333, 0.428], ["C", 0.3333, 0.6667, 0.428], ["C", 0.3333, 0.1667, 0.428], ["C", 0.5, 0.5, 0.428], ["C", 0.6667, 0.8333, 0.428], ["C", 0.5, 1.0, 0.428], ["C", 0.6667, 0.3333, 0.428], ["C", 0.8333, 0.6667, 0.428], ["C", 0.8333, 0.1667, 0.428], ["Si", 1.0, 0.5, 0.3859], ["Si", 0.1667, 0.8333, 0.3859], ["Si", 0.0, 0.0, 0.3859], ["Si", 0.1667, 0.3333, 0.3859], ["Si", 0.3333, 0.6667, 0.3859], ["Si", 0.3333, 0.1667, 0.3859], ["Si", 0.5, 0.5, 0.3859], ["Si", 0.6667, 0.8333, 0.3859], ["Si", 0.5, 1.0, 0.3859], ["Si", 0.6667, 0.3333, 0.3859], ["Si", 0.8333, 0.6667, 0.3859], ["Si", 0.8333, 0.1667, 0.3859], ["C", 0.1667, 0.6667, 0.3718], ["C", 0.3333, 0.0, 0.3718], ["C", 0.1667, 0.1667, 0.3718], ["C", 0.3333, 0.5, 0.3718], ["C", 0.5, 0.8333, 0.3718], ["C", 0.5, 0.3333, 0.3718], ["C", 0.6667, 0.6667, 0.3718], ["C", 0.8333, 0.0, 0.3718], ["C", 0.6667, 0.1667, 0.3718], ["C", 0.8333, 0.5, 0.3718], ["C", 0.0, 0.8333, 0.3718], ["C", 0.0, 0.3333, 0.3718], ["H", 0.1667, 0.6667, 0.348], ["H", 0.3333, 0.0, 0.348], ["H", 0.1667, 0.1667, 0.348], ["H", 0.3333, 0.5, 0.348], ["H", 0.5, 0.8333, 0.348], ["H", 0.5, 0.3333, 0.348], ["H", 0.6667, 0.6667, 0.348], ["H", 0.8333, 0.0, 0.348], ["H", 0.6667, 0.1667, 0.348], ["H", 0.8333, 0.5, 0.348], ["H", 0.0, 0.8333, 0.348], ["H", 0.0, 0.3333, 0.348], ["Si", 0.9917, 0.49, 0.9979], ["Si", 0.1646, 0.8353, 0.0007], ["Si", 0.0008, 0.0073, 0.0013], ["Si", 0.1653, 0.334, 0.0002], ["Si", 0.3318, 0.6682, 0.9997], ["Si", 0.3326, 0.1688, 0.9994], ["Si", 0.4981, 0.4986, 0.001], ["Si", 0.6663, 0.8341, 0.9998], ["Si", 0.4948, 0.0003, 0.0001], ["Si", 0.6646, 0.3406, 0.999], ["Si", 0.8329, 0.6673, 0.9997], ["Si", 0.8274, 0.164, 0.9999], ["C", 0.1617, 0.6644, 0.0122], ["C", 0.3304, 0.0004, 0.014], ["C", 0.1682, 0.17, 0.0145], ["C", 0.3328, 0.502, 0.0142], ["C", 0.4993, 0.8349, 0.0135], ["C", 0.4977, 0.3337, 0.0145], ["C", 0.6663, 0.6667, 0.0132], ["C", 0.8303, 0.0, 0.0144], ["C", 0.6627, 0.1693, 0.0127], ["C", 0.8338, 0.5025, 0.0137], ["C", 0.9979, 0.8353, 0.0133], ["C", 0.9965, 0.3293, 0.0137], ["Si", 0.1653, 0.6656, 0.0553], ["Si", 0.3329, 0.0002, 0.056], ["Si", 0.1674, 0.1678, 0.0561], ["Si", 0.3332, 0.5001, 0.0561], ["Si", 0.5, 0.8336, 0.0558], ["Si", 0.4994, 0.3331, 0.0561], ["Si", 0.6668, 0.6665, 0.0558], ["Si", 0.8327, 0.0003, 0.0561], ["Si", 0.6658, 0.1674, 0.0555], ["Si", 0.8337, 0.5006, 0.0557], ["Si", 0.9994, 0.8332, 0.0559], ["Si", 0.9992, 0.3323, 0.0558], ["C", 0.1667, 0.5, 0.0699], ["C", 0.3333, 0.8333, 0.0699], ["C", 0.1667, 1.0, 0.0699], ["C", 0.3333, 0.3333, 0.0699], ["C", 0.5, 0.6667, 0.0699], ["C", 0.5, 0.1667, 0.0699], ["C", 0.6667, 0.5, 0.0699], ["C", 0.8333, 0.8333, 0.0699], ["C", 0.6667, 1.0, 0.0699], ["C", 0.8333, 0.3333, 0.0699], ["C", 0.0, 0.6667, 0.0699], ["C", 0.0, 0.1667, 0.0699], ["Si", 0.1667, 0.5, 0.1121], ["Si", 0.3333, 0.8333, 0.1121], ["Si", 0.1667, 1.0, 0.1121], ["Si", 0.3333, 0.3333, 0.1121], ["Si", 0.5, 0.6667, 0.1121], ["Si", 0.5, 0.1667, 0.1121], ["Si", 0.6667, 0.5, 0.1121], ["Si", 0.8333, 0.8333, 0.1121], ["Si", 0.6667, 1.0, 0.1121], ["Si", 0.8333, 0.3333, 0.1121], ["Si", 0.0, 0.6667, 0.1121], ["Si", 0.0, 0.1667, 0.1121], ["C", 0.1667, 0.6667, 0.1261], ["C", 0.3333, 0.0, 0.1261], ["C", 0.1667, 0.1667, 0.1261], ["C", 0.3333, 0.5, 0.1261], ["C", 0.5, 0.8333, 0.1261], ["C", 0.5, 0.3333, 0.1261], ["C", 0.6667, 0.6667, 0.1261], ["C", 0.8333, 0.0, 0.1261], ["C", 0.6667, 0.1667, 0.1261], ["C", 0.8333, 0.5, 0.1261], ["C", 0.0, 0.8333, 0.1261], ["C", 0.0, 0.3333, 0.1261], ["Si", 0.1667, 0.6667, 0.1682], ["Si", 0.3333, 0.0, 0.1682], ["Si", 0.1667, 0.1667, 0.1682], ["Si", 0.3333, 0.5, 0.1682], ["Si", 0.5, 0.8333, 0.1682], ["Si", 0.5, 0.3333, 0.1682], ["Si", 0.6667, 0.6667, 0.1682], ["Si", 0.8333, 0.0, 0.1682], ["Si", 0.6667, 0.1667, 0.1682], ["Si", 0.8333, 0.5, 0.1682], ["Si", 0.0, 0.8333, 0.1682], ["Si", 0.0, 0.3333, 0.1682], ["C", 1.0, 0.5, 0.182], ["C", 0.1667, 0.8333, 0.182], ["C", 0.0, 0.0, 0.182], ["C", 0.1667, 0.3333, 0.182], ["C", 0.3333, 0.6667, 0.182], ["C", 0.3333, 0.1667, 0.182], ["C", 0.5, 0.5, 0.182], ["C", 0.6667, 0.8333, 0.182], ["C", 0.5, 1.0, 0.182], ["C", 0.6667, 0.3333, 0.182], ["C", 0.8333, 0.6667, 0.182], ["C", 0.8333, 0.1667, 0.182], ["Si", 1.0, 0.5, 0.2242], ["Si", 0.1667, 0.8333, 0.2242], ["Si", 0.0, 0.0, 0.2242], ["Si", 0.1667, 0.3333, 0.2242], ["Si", 0.3333, 0.6667, 0.2242], ["Si", 0.3333, 0.1667, 0.2242], ["Si", 0.5, 0.5, 0.2242], ["Si", 0.6667, 0.8333, 0.2242], ["Si", 0.5, 1.0, 0.2242], ["Si", 0.6667, 0.3333, 0.2242], ["Si", 0.8333, 0.6667, 0.2242], ["Si", 0.8333, 0.1667, 0.2242], ["C", 0.1667, 0.6667, 0.2382], ["C", 0.3333, 0.0, 0.2382], ["C", 0.1667, 0.1667, 0.2382], ["C", 0.3333, 0.5, 0.2382], ["C", 0.5, 0.8333, 0.2382], ["C", 0.5, 0.3333, 0.2382], ["C", 0.6667, 0.6667, 0.2382], ["C", 0.8333, 0.0, 0.2382], ["C", 0.6667, 0.1667, 0.2382], ["C", 0.8333, 0.5, 0.2382], ["C", 0.0, 0.8333, 0.2382], ["C", 0.0, 0.3333, 0.2382], ["H", 0.1667, 0.6667, 0.2621], ["H", 0.3333, 0.0, 0.2621], ["H", 0.1667, 0.1667, 0.2621], ["H", 0.3333, 0.5, 0.2621], ["H", 0.5, 0.8333, 0.2621], ["H", 0.5, 0.3333, 0.2621], ["H", 0.6667, 0.6667, 0.2621], ["H", 0.8333, 0.0, 0.2621], ["H", 0.6667, 0.1667, 0.2621], ["H", 0.8333, 0.5, 0.2621], ["H", 0.0, 0.8333, 0.2621], ["H", 0.0, 0.3333, 0.2621], ["O", 0.1496, 0.8148, 0.6471], ["O", 0.8667, 0.9873, 0.7032], ["O", 0.8067, 0.4976, 0.9088], ["O", 0.3554, 0.9026, 0.8575], ["O", 0.4223, 0.3913, 0.7507], ["Ga", 0.1471, 0.3433, 0.896], ["Ga", 0.4762, 0.3239, 0.8465], ["Al", 0.4862, 0.8751, 0.8775], ["O", 0.6945, 0.6836, 0.6934], ["O", 0.9447, 0.0805, 0.8525], ["O", 0.077, 0.4407, 0.8068], ["O", 0.1597, 0.3612, 0.857], ["Al", 0.3494, 0.1896, 0.9256], ["Al", 0.0318, 0.0749, 0.9295], ["O", 0.7109, 0.9295, 0.9109], ["Ga", 0.0147, 0.2005, 0.7621], ["O", 0.5285, 0.0778, 0.8113], ["Al", 0.0346, 0.262, 0.8302], ["O", 0.8314, 0.1409, 0.7541], ["O", 0.2781, 0.0431, 0.7929], ["O", 0.9547, 0.1743, 0.913], ["O", 0.3312, 0.664, 0.7604], ["O", 0.3859, 0.5632, 0.7039], ["Ga", 0.1674, 0.5969, 0.7814], ["O", 0.7522, 0.7916, 0.8465], ["O", 0.4977, 0.8113, 0.8132], ["O", 0.3333, 0.6598, 0.9632], ["O", 0.3366, 0.1695, 0.9637], ["O", 0.6722, 0.8397, 0.9633], ["O", 0.9991, 0.5884, 0.8553], ["Al", 0.6501, 0.4914, 0.9388], ["Al", 0.4924, 0.578, 0.8891], ["Al", 0.4577, 0.1601, 0.7866], ["Al", 0.5625, 0.7243, 0.7073], ["O", 0.6777, 0.1207, 0.6985], ["Al", 0.5005, 0.9997, 0.6842], ["O", 0.2075, 0.2518, 0.695], ["O", 0.8342, 0.6727, 0.961], ["Al", 0.5501, 0.4744, 0.7805], ["O", 0.5209, 0.1885, 0.7509], ["O", 0.1974, 0.1983, 0.9134], ["Ga", 0.6766, 0.5086, 0.6743], ["O", 0.8116, 0.1543, 0.9629], ["Al", 0.0009, 0.7741, 0.9389], ["Ga", 0.8185, 0.0638, 0.8822], ["O", 0.8377, 0.4912, 0.6917], ["Al", 0.0324, 0.2095, 0.6702], ["O", 0.3337, 0.4914, 0.911], ["Al", 0.255, 0.9884, 0.8716], ["O", 0.9932, 0.8782, 0.809], ["O", 0.0776, 0.0673, 0.751], ["Ga", 0.0359, 0.463, 0.7208], ["Al", 0.5464, 0.3387, 0.7328], ["O", 0.1819, 0.3257, 0.6456], ["Al", 0.3824, 0.8895, 0.8183], ["O", 0.2002, 0.7572, 0.8077], ["Al", 0.0415, 0.7461, 0.8267], ["Ga", 0.9732, 0.9102, 0.7264], ["O", 0.4467, 0.8757, 0.9148], ["Al", 0.6637, 0.1657, 0.8389], ["O", 0.3422, 0.9935, 0.6947], ["O", 0.689, 0.4847, 0.7562], ["O", 0.4958, 0.471, 0.6473], ["O", 0.478, 0.9899, 0.963], ["Al", 0.3344, 0.5055, 0.9498], ["O", 0.3239, 0.1614, 0.8585], ["O", 0.3236, 0.6492, 0.645], ["Al", 0.3544, 0.3168, 0.6682], ["Al", 0.5742, 0.6973, 0.8345], ["O", 0.0006, 0.0246, 0.648], ["Al", 0.114, 0.0322, 0.7885], ["O", 0.9059, 0.5836, 0.8042], ["O", 0.5224, 0.3331, 0.914], ["O", 0.0729, 0.8735, 0.859], ["O", 0.6785, 0.3369, 0.6478], ["O", 0.8641, 0.1855, 0.6471], ["Al", 0.745, 0.8063, 0.9307], ["O", 0.51, 0.3317, 0.8053], ["O", 0.0072, 0.023, 0.9658], ["Ga", 0.309, 0.6698, 0.6835], ["O", 0.5145, 0.5077, 0.855], ["Al", 0.8778, 0.5985, 0.7644], ["O", 0.9246, 0.7647, 0.7508], ["O", 0.4936, 0.4993, 0.9635], ["O", 0.4876, 0.7174, 0.8685], ["O", 0.9712, 0.3128, 0.6938], ["O", 0.9915, 0.5035, 0.6452], ["Ga", 0.806, 0.2993, 0.6731], ["Al", 0.6697, 0.3209, 0.8982], ["Ga", 0.842, 0.8517, 0.6701], ["O", 0.6323, 0.2907, 0.8596], ["O", 0.6292, 0.8406, 0.7403], ["O", 0.9354, 0.8796, 0.9197], ["O", 0.9667, 0.4548, 0.9625], ["Al", 0.9912, 0.5658, 0.8949], ["O", 0.5112, 0.3602, 0.6953], ["Al", 0.2986, 0.8707, 0.9337], ["O", 0.1791, 0.3516, 0.9638], ["Ga", 0.6309, 0.0143, 0.9376], ["O", 0.0056, 0.543, 0.7541], ["O", 0.648, 0.0312, 0.8637], ["Ga", 0.2882, 0.3919, 0.7255], ["Al", 0.2058, 0.9692, 0.6718], ["O", 0.693, 0.8394, 0.6468], ["O", 0.665, 0.3705, 0.9638], ["O", 0.5649, 0.6302, 0.7956], ["Al", 0.9975, 0.6377, 0.6699], ["O", 0.1612, 0.843, 0.9632], ["O", 0.5077, 0.01, 0.646], ["Al", 0.9435, 0.4622, 0.8257], ["O", 0.3077, 0.1469, 0.6481], ["O", 0.4868, 0.8295, 0.6929], ["Al", 0.9022, 0.3075, 0.9359], ["O", 0.1316, 0.3812, 0.7444], ["Ga", 0.5133, 0.7548, 0.7746], ["Al", 0.9326, 0.9114, 0.8436], ["O", 0.2975, 0.0127, 0.9113], ["O", 0.1303, 0.6293, 0.6961], ["O", 0.8437, 0.6645, 0.648], ["O", 0.0248, 0.4271, 0.9066], ["O", 0.0734, 0.1768, 0.7999], ["O", 0.6362, 0.6308, 0.9159], ["O", 0.0264, 0.8646, 0.6896], ["Al", 0.7462, 0.0342, 0.7238], ["O", 0.8529, 0.2716, 0.833], ["O", 0.7202, 0.204, 0.9157], ["O", 0.1041, 0.7276, 0.9149]]}, "definitions": "The barrier for holes is the channel's valence edge less the insulator's, and that for electrons is the insulator's conduction edge less the channel's. By our own rule, the glass's valence edge passes over one filled level for every 20 anions, which in oxides usually puts it 0.2 to 0.7 eV under the highest, and with nitrogen can put it further. Its conduction edge passes over up to as many empty levels that are spread over fewer than ten atoms.", "run_times": ["r²SCAN and HSE06 on the channel's crystal (8 atoms): 8 s on 16 vCPUs (Intel Xeon).", "melt, quench and vibrations of the glass with PET-MAD, 6 runs (125 atoms): 1,809 to 3,033 s each on 4 vCPUs (AMD EPYC, Intel Xeon).", "r²SCAN relaxation of the glass in the DFT code, 6 runs (125 atoms): 130 to 569 s each on 16 vCPUs (AMD EPYC).", "levels of the glass in the DFT code, once with HSE06 and twice with dielectric-dependent PBE0, 6 runs (125 atoms): 205 to 572 s each on 16 vCPUs (AMD EPYC, Intel Xeon).", "melt and quench of the insulator on the channel with PET-MAD, 10 runs (295 atoms): 1,167 to 4,394 s each on 16 vCPUs (AMD EPYC).", "r²SCAN relaxation of the stack in the DFT code, 10 runs (391 atoms): 156 to 462 s each on 16 vCPUs (AMD EPYC, Intel Xeon)."]}